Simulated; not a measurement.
{"formula": "KCa2(HPO4)(H2PO4)3·2H2O", "space_group": "P1", "property": "surface energy and band edges", "of": {"face": "(1 1 -2)", "terminations": ["half a plane of H, with H at 0.40 Å and 4 O at 0.88 Å beneath it as cut", "H, with half a plane of H at 0.61 Å and O at 0.79 Å beneath it as cut"]}, "method": {"name": "r²SCAN on a slab", "program": "dft"}, "notes": ["The cut isn't flat, but goes round some atoms.", "The slab's two sides differ, so its energy and stress are their means, and any pair of numbers is in the order of the terminations.", "The slab is bare and stoichiometric. A learned potential (PET-OMat) chose its cut.", "The remaining notes are on the crystal's structure and ground state.", "The gap in r²SCAN is typically 20 to 30% too narrow, by our tests."], "caution": "Some of these results are doubtful; see the notes after them.", "values": {"mean_surface_energy_J_per_m2": null, "ionisation_energy_eV": null, "electron_affinity_eV": null}, "structure": {"cell": {"a": 5.65, "b": 6.231, "c": 12.24, "alpha": 76.39, "beta": 84.56, "gamma": 65.21}, "sites": [["K", "1a", -0.0097, -0.0017, 0.0141], ["Ca", "1a", 0.5106, 0.6839, 0.5696], ["Ca", "1a", 0.513, 0.2771, 0.3705], ["H", "1a", 0.1303, 0.056, 0.2669], ["H", "1a", 0.1415, 0.3958, 0.6577], ["H", "1a", 0.2859, 0.3084, 0.1684], ["H", "1a", 0.4679, 0.0413, 0.1713], ["H", "1a", 0.4682, 0.0083, 0.9491], ["H", "1a", 0.486, 0.4714, 0.9648], ["H", "1a", 0.5412, 0.9192, 0.7639], ["H", "1a", 0.7862, 0.6779, 0.7738], ["H", "1a", 0.8747, 0.5687, 0.2787], ["H", "1a", 0.8881, 0.9171, 0.6717], ["H", "1a", 0.9564, 0.4946, 0.9875], ["P", "1a", 0.0083, 0.7701, 0.3708], ["P", "1a", 0.0139, 0.193, 0.5655], ["P", "1a", 0.3326, 0.3723, 0.8333], ["P", "1a", 0.6259, 0.6149, 0.1093], ["O", "1a", 0.0413, 0.5788, 0.2993], ["O", "1a", 0.048, 0.947, 0.6502], ["O", "1a", 0.0637, 0.5307, 0.8686], ["O", "1a", 0.2577, 0.6623, 0.4367], ["O", "1a", 0.2694, 0.1251, 0.5041], ["O", "1a", 0.3664, 0.1529, 0.2208], ["O", "1a", 0.3766, 0.4147, 0.7077], ["O", "1a", 0.3779, 0.0937, 0.8724], ["O", "1a", 0.4149, 0.5672, 0.0634], ["O", "1a", 0.5509, 0.3911, 0.8949], ["O", "1a", 0.5851, 0.8811, 0.0653], ["O", "1a", 0.6404, 0.5484, 0.237], ["O", "1a", 0.6618, 0.8097, 0.7185], ["O", "1a", 0.7534, 0.8393, 0.4327], ["O", "1a", 0.763, 0.3026, 0.5005], ["O", "1a", 0.9035, 0.4464, 0.0681], ["O", "1a", 0.9764, 0.0145, 0.2832], ["O", "1a", 0.9777, 0.3863, 0.6364]], "relaxed_in": "r²SCAN", "starting_structure": "a calculated one from the Materials Project", "slab": {"atoms": 180, "thickness_A": 17.4, "surface_cell": {"a": 6.42, "b": 17.43, "gamma": 101.8}}}, "ground_state": {"method": "r²SCAN", "program": "dft", "energy_above_hull_meV_per_atom": 1, "magnetic_order": "none"}, "notes_on_the_results": {"notes": ["As cut, the slab has an electric field inside, from a polar cut or from charge that passes between its sides, and it wasn't relaxed. Another termination of this face needn't have one. Such a field tilts a slab's levels, and makes its energy depend on its thickness. So its figures are unreliable, and none is given as a value.", "The cut breaks 3.7 Ca–O (2.32 to 2.39 Å) and 2.7 K–O (2.66 to 3.31 Å) bonds per nm², besides 0.9 H–O (1.51 Å) contacts and 3.7 H···O (1.53 to 2.15 Å) hydrogen bonds, for the two new faces together."], "on_the_method": {"known_error": "None applies, since it gives no value."}}, "run_times": {"this_property": ["The learned potential PET-OMat, first guess at the structure, which DFT may not use (36 atoms): 23 s on 4 vCPUs (AMD EPYC).", "The learned potential PET-OMat, screening and relaxations of candidate slabs, 7 runs: from 3.5 min (at most 128 atoms, 1 face) to 18 min (at most 128 atoms, 14 faces) on 16 vCPUs (AMD EPYC), summing to 53 min.", "r²SCAN single point, 16 runs: from 13 s (36 atoms, 48 k-points) to 2.0 min (180 atoms, 8 k-points, cell with vacuum) on 16 vCPUs (AMD EPYC), summing to 13 min.", "r²SCAN relaxation in a fixed cell, 3 runs (6 k-points, cell with vacuum): from 1.7 min (108 atoms, 12 steps) to 2.8 min (180 atoms, 11 steps) on 16 vCPUs (AMD EPYC), summing to 6.6 min.", "r²SCAN single point with band energies, 2 runs: 10 s (36 atoms, 24 k-points, bands at 1 k-point) and 3.8 min (180 atoms, 8 k-points, bands at 17 k-points, cell with vacuum) on 16 vCPUs (AMD EPYC).", "r²SCAN single point with band energies (36 atoms, 18 k-points, bands at 1 k-point): 21 s on 4 vCPUs (AMD EPYC).", "HSE06 single point with band energies (36 atoms, 18 k-points, bands at 2 k-points): 29 s on 16 vCPUs (AMD EPYC).", "Together these used 21 vCPU-hours.", "These runs were for 7 cuts of its faces together."]}}